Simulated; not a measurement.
{"formula": "InTeS", "space_group": "P2_1/c", "property": "Seebeck coefficient against doping and temperature", "of": {"carriers": "holes"}, "method": {"name": "Boltzmann equation at a constant relaxation time, on r²SCAN's bands with spin–orbit coupling and without rVV10", "program": "The DFT code and BoltzTraP2 26.3.1", "known_error": "In our tests on six undoped semimetals at 300 K, it had the wrong sign in four, and missed the measured coefficients by 9 to 177 μV/K. In later tests with the DFT code on ScAs and WSi₂, whose bands overlap by over 1 eV, it had the right signs, and missed their small coefficients by up to 7 μV/K. In our tests on 18 doped crystals with gaps under 1 eV in r²SCAN, it missed 76 measured coefficients by 24 μV/K in the median, and nine in ten by under 100. Our checks add no k-points between the lines that a note describes, so a value can occasionally be off by several times what they show, above all where many bands cross near an edge, as in a supercell."}, "notes": ["Each mass is that of one parabolic band with as many holes and the same conductivity or Seebeck coefficient. Those are of the holes alone, and count the undoped crystal's own among them.", "While one sign of carrier conducts, the coefficient depends on how the relaxation time changes with energy, and not on its length. The second set of values has scattering in proportion to the density of states, which in doped crystals missed measurements by more, nearly always falling short, and sometimes had the wrong sign.", "The highest power factor is sought among the dopings of 10¹⁷ to 10²¹ per cm³ that give the coefficient the carriers' own sign, and leave the Fermi level within 0.5 eV of the gap.", "Doping only moves the Fermi level in the static crystal's bands, which is crude at 10²¹ per cm³. Phonon drag and polarons are left out, and whether the crystal can be so doped or so heated isn't calculated."], "caution": "Some of these results are doubtful; see the notes after them.", "structure": {"cell": {"a": 7.084, "b": 5.665, "c": 8.256, "beta": 90.53}, "sites": [["In", "4e", 0.1486, 0.1935, 0.3741], ["Te", "4e", 0.4785, 0.684, 0.6165], ["S", "4e", 0.0533, 0.7498, 0.8772]], "relaxed_in": "r²SCAN+rVV10", "starting_structure": "a calculated one from the Alexandria database"}, "values": {"net_doping_per_cm3": [1e+18, 1e+19, 1e+20, 1e+21], "seebeck_coefficient_microvolt_per_K": {"300 K": [null, 344, 224, 56], "600 K": [34, 82, 240, 94], "900 K": [20, 36, 154, 115]}, "seebeck_coefficient_with_scattering_by_density_of_states_microvolt_per_K": {"300 K": [-235, null, 189, 52], "600 K": [-145, -142, 26, 96], "900 K": [-112, -111, -69, 108]}, "seebeck_coefficient_by_axis_microvolt_per_K": {"best conducting": {"300 K": [379, 398, 224, 56], "600 K": [265, 288, 274, 95], "900 K": [220, 230, 256, 117]}, "second": {"300 K": [-52, 293, 229, 56], "600 K": [-48, -8, 212, 92], "900 K": [-41, -28, 94, 111]}, "third": {"300 K": [-305, null, null, null], "600 K": [-236, -246, null, null], "900 K": [-216, -221, -253, null]}}, "conductivity_over_relaxation_time_1e18_per_ohm_m_s": {"300 K": [0.37, 0.69, 5.9, 56], "600 K": [3.0, 3.1, 6.3, 52], "900 K": [7.5, 7.5, 9.0, 49]}, "conductivity_over_relaxation_time_by_axis_1e18_per_ohm_m_s": {"best conducting": {"300 K": [0.5, 1.5, 13, 120], "600 K": [3.7, 4.3, 14, 120], "900 K": [9.1, 9.6, 16, 110]}, "second": {"300 K": [0.38, 0.52, 4.2, 41], "600 K": [3.3, 3.1, 4.9, 38], "900 K": [7.7, 7.5, 7.7, 36]}, "third": {"300 K": [0.23, null, null, null], "600 K": [2.2, 1.8, null, null], "900 K": [5.7, 5.3, 3.0, null]}}, "undoped_seebeck_coefficient_microvolt_per_K": {"300 K": 21, "600 K": 29, "900 K": 19}, "undoped_seebeck_coefficient_with_scattering_by_density_of_states_microvolt_per_K": {"300 K": -237, "600 K": -145, "900 K": -112}, "undoped_seebeck_coefficient_by_axis_microvolt_per_K": {"best conducting": {"300 K": 344, "600 K": 262, "900 K": 219}, "second": {"300 K": -107, "600 K": -52, "900 K": -42}, "third": {"300 K": -294, "600 K": -235, "900 K": -215}}, "undoped_conductivity_over_relaxation_time_1e18_per_ohm_m_s": {"300 K": 0.38, "600 K": 3.1, "900 K": 7.5}, "undoped_conductivity_over_relaxation_time_by_axis_1e18_per_ohm_m_s": {"best conducting": {"300 K": 0.44, "600 K": 3.7, "900 K": 9.0}, "second": {"300 K": 0.41, "600 K": 3.3, "900 K": 7.7}, "third": {"300 K": 0.28, "600 K": 2.2, "900 K": 5.7}}, "undoped_carriers_of_each_sign_per_cm3": {"300 K": 2.5e+18, "600 K": 2.2e+19, "900 K": 5.7e+19}, "fermi_level_below_the_valence_band_top_eV": {"300 K": [-0.09, -0.06, 0.01, 0.14], "600 K": [-0.13, -0.12, -0.04, 0.14], "900 K": [-0.16, -0.15, -0.09, 0.12]}, "conductivity_mass_in_electron_masses": {"300 K": [0.48, 0.48, 0.48, 0.51], "600 K": [0.5, 0.5, 0.5, 0.54], "900 K": [0.53, 0.53, 0.53, 0.58]}, "seebeck_mass_in_electron_masses": {"300 K": [null, 2.6, 2.6, 1.9], "600 K": [2.2, 2.2, 2.1, 1.7], "900 K": [1.8, 1.8, 1.8, 1.5]}, "highest_power_factor_over_relaxation_time_1e10_W_per_m_K2_s": {"300 K": null, "600 K": 62, "900 K": 74}, "doping_at_that_power_factor_per_cm3": {"300 K": null, "600 K": 4e+20, "900 K": 6e+20}, "seebeck_coefficient_at_that_power_factor_microvolt_per_K": {"300 K": null, "600 K": 165, "900 K": 153}, "gap_of_these_bands_eV": 0.12}, "ground_state": {"method": "r²SCAN+rVV10", "program": "dft", "energy_above_hull_meV_per_atom": 58, "magnetic_order": "none"}, "notes_on_the_results": {"notes": ["The undoped crystal's own electrons and holes change the coefficient by 10 μV/K or more up to 10¹⁹ per cm³ at 300 K, up to 10²⁰ at 600 K and up to 10²⁰ at 900 K, and the second set's often at heavier doping and lower temperature too. Those values hang on the gap, and on giving electrons and holes the same relaxation time. r²SCAN usually makes a gap too narrow. HSE06 gives these bands a gap of 0.46 eV.", "The bands have a gap of 0.12 eV, against a gap of 0.13 eV without spin–orbit coupling. A narrow gap or an overlap can change much with the method, and these results with it.", "Within 0.3 eV of their top, the valence bands have maxima at the zone-boundary point k = (0.5, 0.5, −0.5) (one valley, shared by 2 bands). Here k is in the reciprocal axes of the conventional cell. Valleys with a barrier of under 15 meV between them count as one. Where two bands cross, the interpolation can make the crossing look like a valley.", "The sums count the calculated bands' states within 1.2 eV of the band edges, with BoltzTraP2's limit on the Fermi function's argument (fd._FD_XMAX) set to 60. For the second set, our script finds the mean squared velocity at each energy in bins of 0.005 meV, on up to eight randomly shifted k-meshes.", "BoltzTraP2 interpolated the bands from 2,040 k-points that symmetry leaves distinct, and misses further points near the edges by about 1 meV. The crystal's lattice planes lie up to 8.3 Å apart, so each k-point near a band edge was put on a line of 12 across the zone, at right angles to those planes. As a check, the sums were repeated with lines of half as many, and with a Fourier series that is smoother from one line to the next, and on a coarser mesh of the interpolated bands, each time with other random shifts. That changes the given tables of Seebeck coefficients and conductivities by 5% or less, with a coefficient's size taken as at least 86 μV/K and at most 500. Any that it changes by over 5%, or doesn't give, is null, as is an axis's coefficient wherever its conductivity is. So is any mass or power factor that rests on one, or itself changes by over 10%, or whose best doping isn't settled.", "The undoped values hang on the gap, and the coefficient above all on the assumption that electrons and holes have the same relaxation time. At 300, 600 and 900 K the two sets disagree even in its sign, so the bands alone don't settle it.", "The values without an axis are for grains of all orientations side by side. In so low a symmetry the axes are the conductivity's principal ones, which are found anew at each doping and temperature. It can conduct under 5% as well along the third as it does at best, so the coefficient there is of little use, and a few carriers of the other sign can set it.", "The remaining notes are on the crystal's structure and ground state.", "In r²SCAN+rVV10, a gap as narrow as this crystal's is often half the real one, or less."]}, "run_times": {"this_property": ["r²SCAN single point, 2 runs (12 atoms): 8 s (36 k-points) and 20 s (120 k-points) on 4 vCPUs (AMD EPYC).", "r²SCAN single point with band energies, 3 runs (12 atoms, 72 k-points): from 8 s (bands at 35 k-points) to 17 s (bands at 141 k-points) on 16 vCPUs (AMD EPYC), summing to 33 s.", "r²SCAN single point with band energies, 3 runs (12 atoms, 72 k-points): from 14 s (bands at 10 k-points) to 20 s (bands at 25 k-points) on 4 vCPUs (AMD EPYC), summing to 50 s.", "r²SCAN+SOC single point with band energies, 4 runs (12 atoms, 60 k-points): from 30 s (bands at 39 k-points) to 2.7 min (bands at 258 k-points) on 16 vCPUs (Intel Xeon), summing to 7.8 min.", "r²SCAN+SOC single point with band energies, 6 runs (12 atoms, 60 k-points): from 90 s (bands at 221 k-points) to 3.8 min (bands at 222 k-points) on 16 vCPUs (Intel Xeon), summing to 15 min.", "BoltzTraP2, band interpolation and Boltzmann transport, 4 runs (12 atoms, 5 bands): from 30 s to 77 s (both of those: 2,040 irreducible k-points) on 4 vCPUs (AMD EPYC), summing to 3.9 min.", "BoltzTraP2, band interpolation and search for valleys (12 atoms, 5 bands, 715 irreducible k-points): 15 s on 4 vCPUs (AMD EPYC).", "Together these used 6.7 vCPU-hours."]}}